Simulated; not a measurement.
{"formula": "RbKCuBr4", "space_group": "P2_1/m", "property": "magnetic ground state among collinear orders", "method": {"name": "r²SCAN+rVV10", "program": "dft", "known_error": "On insulators without a U in our tests, it told rightly whether a magnet has a net moment or is an antiferromagnet in 124 of 135, missed measured ordered moments by 0.4 μB on average, and gave an order to 9 of 22 that really have none. Its competing phases and elements may have used any of our builds. Put on one zero, their energies agreed within 0.13 meV per atom in nine of ten, but about one magnetic run in fifty ended in another state."}, "notes": ["The moments are spins alone, and a site's is that within a sphere whose radius is about 0.4 of its atom's shortest bond.", "A label such as Br3 counts that element's sites, in the structure's order.", "Without a U, the gap in r²SCAN+rVV10 of a compound with moments on an open d shell can be several times too narrow."], "caution": "Some of these results are doubtful; see the notes after them.", "structure": {"cell": {"a": 7.187, "b": 6.85, "c": 9.524, "beta": 108.94}, "sites": [["Rb", "2e", 0.1992, 0.25, 0.416], ["K", "2e", 0.2735, 0.25, 0.9539], ["Cu", "2e", 0.7036, 0.25, 0.7955], ["Br", "2e", 0.8816, 0.25, 0.0593], ["Br", "2e", 0.9146, 0.25, 0.6431], ["Br", "4f", 0.4741, 0.5058, 0.7351]], "relaxed_in": "r²SCAN+rVV10", "starting_structure": "a calculated one from the Alexandria database"}, "values": {"magnetic_order": "antiferromagnetic", "kind_of_order_is_decided_in_this_method": true, "net_moment_μB_per_formula_unit": 0.0, "site_moments_μB": {"Cu": [0.45, -0.45], "Br3": [0.1, -0.1]}, "list_of_orders": [{"order": "the ground state's order (spins opposed in half of the Cu–Cu pairs at 5.86 Å, half at 6.44 Å, half at 6.57 Å and all at 7.12 Å)", "energy_meV_per_magnetic_atom": -29}, {"order": "spins opposed in half of the Cu–Cu pairs at 5.86 Å, half at 6.44 Å, half at 6.57 Å and none at 7.12 Å", "energy_meV_per_magnetic_atom": -29}, {"order": "parallel spins", "energy_meV_per_magnetic_atom": 0}, {"order": "spins opposed in all of the Cu–Cu pairs at 5.86 Å, none at 6.44 Å, none at 6.57 Å and all at 7.12 Å", "energy_meV_per_magnetic_atom": 0.5}]}, "ground_state": {"method": "r²SCAN+rVV10", "program": "dft", "energy_above_hull_meV_per_atom": 28}, "notes_on_the_results": {"notes": ["By their coarse meshes of k-points, the list's energies can be several meV off.", "Spins are opposed in half of the Cu–Cu pairs at 5.86 Å and in half at 6.42 Å. The spins form alternating (110) layers, 4.8 Å apart.", "This is the lowest state found from 11 collinear starts. The list's distances and energies, per Cu, are from rougher runs with fewer k-points, on the structure relaxed from parallel spins. With the two compared states relaxed and with the full k-points, this state lies 37 meV per Cu below parallel spins. The list leaves out further states, from +1.9 up. In the list, the state at 0 is a metal."]}}